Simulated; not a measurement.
{"formula": "CrFeRh", "space_group": "P-6m2", "property": "magnetocrystalline anisotropy and orbital moments", "method": {"name": "r²SCAN with spin–orbit coupling, in the projected form, by second variation, summed by tetrahedra", "program": "dft", "known_error": "On 20 ferromagnetic metals in our tests, given their measured structures and orders, it had the measured easy direction for 16 and the anisotropy constant within a factor of two for 10, but another order can reverse its sign. r²SCAN has no unique form for spins that can tilt. On 60 random magnets with small cells, in the DFT code but with smearing, older PAW data and coarser k-meshes, the spin–orbit part in its multicollinear form, which we trust less, differed from the projected form's by a median of 21%, and had the other sign for 6. In the projected form, second variation came within 10% of self-consistent runs for 56 of the 58 of those that had both."}, "notes": ["In the calculated order, spins are opposed in all of the Cr–Fe pairs at 2.39 Å and in all of the Cr–Cr pairs at 2.62 Å. The real crystal's pattern can be another.", "The anisotropy is for 0 K, and includes the dipolar energy. We haven't tested the orbital moments against measurements.", "The remaining notes are on the crystal's structure and ground state.", "r²SCAN puts the magnetic metals Cr, Fe and Co too low in energy beside many of their compounds, so one that has been made can seem unstable, most of all where that element is among its competing phases.", "r²SCAN can give a metal moments that are too large, or that the real one lacks, and can choose the wrong order.", "r²SCAN's large moments on Cr made several metals' volumes over 5% too large in our tests."], "values": {"anisotropy_constant_MJ_per_m3": -0.81, "anisotropy_energy_meV_per_magnetic_atom": -0.099, "easy_plane_at_right_angles_to": "c", "direction_is_clear_of_the_k_point_error": true, "orbital_moments_μB": {"spins along c": {"Cr": 0.008, "Fe": 0.054}, "spins along a": {"Cr": -0.005, "Fe": 0.054}}}, "structure": {"cell": {"a": 4.148, "c": 2.625}, "sites": [["Cr", "1a", 0, 0, 0], ["Fe", "1c", "1/3", "2/3", 0], ["Rh", "1f", "2/3", "1/3", 0.5]], "relaxed_in": "r²SCAN", "starting_structure": "a calculated one from the Alexandria database"}, "ground_state": {"method": "r²SCAN", "program": "dft", "energy_above_hull_meV_per_atom": 139, "magnetic_order": "antiferromagnetic"}, "notes_on_the_results": {"notes": ["Spin–orbit coupling is added to the collinear state by second variation. In r²SCAN the spin moments within atomic spheres are Cr ±2.69, Fe ±2.89 μB. The magnetic atoms are taken to be those of Cr and Fe.", "The spins lie in the plane at right angles to c. Along c they cost 0.099 meV per magnetic atom more, so K = −0.81 MJ/m³, to within about 0.18 from the k-points and how they are summed.", "In meV per magnetic atom, the energy along a less that along c is made of −0.070 from spin–orbit coupling in second variation with smearing, −0.037 from removing the smearing and +0.009 from the dipolar fields between the atoms (without a sample's shape). Half the change in each element's spin–orbit energy is Cr +0.014, Fe +0.051, Rh −0.138. That splits what two elements cause together equally between them, and would add up to the first part if second order were exact. The shares leave out what removing the smearing adds, so they are at best a rough guide to which element causes the anisotropy.", "Orbital moments are means over a site's atoms, projected on orthogonalised (Löwdin) atomic orbitals, in second variation, and positive where parallel to the atom's spin.", "The dipolar part is summed over the spin density of the run without spin–orbit coupling. It leaves out each atom's field on itself, taking an atom to be all the points that lie nearest to it. With touching spheres as the atoms, it would be +0.011 meV per magnetic atom, in place of +0.009.", "In its projected form, r²SCAN sees the spin density only along the direction that is being tested, so a tilt of the spins away from that direction has no exchange field.", "The finest k-mesh has 15,309 points. The directions' energies are summed on it by tetrahedra, which have no smearing but converge more slowly with the k-mesh. The density, the spin and orbital moments and the elements' shares have a Gaussian smearing of 0.1 eV. The PAW data and the cutoff, of 561 eV, are the defaults of the DFT code."]}, "run_times": {"this_property": ["r²SCAN single point (6 atoms, 567 k-points, spin-polarised): 31 s on 4 vCPUs (Intel Xeon).", "NumPy and SciPy, dipolar sum over the spin density: 5 s on 4 vCPUs (Intel Xeon).", "r²SCAN single point with force-theorem magnetic anisotropy, continued from the converged state, 2 runs (6 atoms, 567 k-points, spin-polarised): 4.8 min (4,536-point k-mesh for the non-self-consistent bands) and 8.6 min (15,309-point k-mesh for the non-self-consistent bands) on 4 vCPUs (Intel Xeon).", "Together these used 56 vCPU-minutes."]}}